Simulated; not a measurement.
{"formula": "NiPt3", "space_group": "Cmmm", "property": "optical response and colour of a metal", "method": {"name": "r²SCAN", "program": "dft", "known_error": "In our tests on 21 metals, its reflectance near 633 nm missed the measured one by 4 percentage points in the median, but by 19 to 28 in copper, TiN and AuAl₂, and in an earlier test by 38 in VN."}, "notes": ["The spectrum is that of independent particles, without local fields or spin–orbit coupling. The free electrons' damping isn't calculated, but taken as 0.1 eV. The transitions between bands are smeared by 0.1 eV, and their lifetimes, which would smooth peaks and dips, are left out.", "A reflectance is a flat surface's at normal incidence, and the colour is that of its mirror reflection in daylight. They and ε are means over polarisations. The film is free-standing and has that mean ε, and the sunlight is AM1.5G. The sphere is far smaller than the wavelength, and a value for a range is a mean over photon energy.", "These are the figures of the magnetic order that is given, and can change much with that order. The plasma energy and colour can be far off if the moments are false.", "The lowest plasmon is taken as the first energy at which ε₁ rises through zero with an ε₂ under 2, or under 5 if that zero is sharp.", "The remaining notes are on the crystal's structure and ground state.", "r²SCAN can give a metal moments that are too large, or that the real one lacks, and can choose the wrong order."], "values": {"unscreened_plasma_energy_of_free_electrons_eV": 6.97, "least_unscreened_plasma_energy_over_polarisations_eV": 6.55, "polarisation_of_plasmon_and_onset": "along c", "lowest_plasmon_eV": null, "interband_onset_eV": null, "reflectance_percent": {"450 nm": 69, "550 nm": 74, "633 nm": 75, "650 nm": 75}, "permittivity_at_633_nm": {"ε1": -21, "ε2": 23}, "interband_ε2": {"0.5 eV": 135, "0.75 eV": 71, "1 eV": 46, "1.25 eV": 39, "1.5 eV": 31, "2 eV": 21, "3 eV": 10, "5 eV": 4.9}, "plasmonic_quality_−ε1/ε2_at_633_nm": 0.91, "colour_CIELAB": {"L*": 89, "a*": 0, "b*": 4, "C*": 4}, "sunlight_absorbed_by_an_opaque_piece_percent": 23, "daylight_through_a_10_nm_film_percent": 19, "width_of_hyperbolic_range_eV": 0.0, "absorption_of_a_small_sphere_in_water_um2_per_um3": {"400 to 700 nm": 13, "700 to 1350 nm": 2.4}, "mean_interband_ε2_from_800_to_2500_nm": 57}, "structure": {"cell": {"a": 5.435, "b": 7.715, "c": 2.751}, "sites": [["Ni", "2a", 0, 0, 0], ["Pt", "2b", 0.5, 0, 0], ["Pt", "4f", 0.25, 0.25, 0.5]], "relaxed_in": "r²SCAN", "starting_structure": "a calculated one from the Alexandria database"}, "ground_state": {"method": "r²SCAN", "program": "dft", "energy_above_hull_meV_per_atom": 10, "magnetic_order": "ferromagnetic"}, "notes_on_the_results": {"notes": ["The free electrons' plasma energy is 6.97 eV (6.7 along a, 6.5 along b and 7.6 along c). The plasmon is given for light polarised along c, where the crystal conducts best. That polarisation's ε₁ first rises through zero at 6.34 eV, but with an ε₂ of 3.6 that is too damped to count as a plasmon. With such a loss a zero counts only if its width is under a fifth of its energy, and this one's width is 3.42 eV. That polarisation has no plasmon up to 24 eV.", "For light polarised along c, the ε₂ of the transitions between bands is already over 1 at 0.3 eV, the lowest energy that is looked at, so no onset is given.", "At 633 nm, depending on the polarisation, it reflects 77% along a, 74% along b and 74% along c, a contrast of 4 points by the unrounded values.", "The absorption of a small sphere of it in water has no strong, clear peak between 0.5 and 5 eV, but rises to 107 μm² per μm³ by 5 eV. The sphere's plasmon needs ε₁ near −3.5 and a small ε₂.", "From 6.19 eV to 6.34 eV, ε₁ is negative for one polarisation and positive for another. But to count as hyperbolic it has to be larger in size than ε₂ in both, and no such range is 0.05 eV wide. Within that stretch it comes nearest at 6.25 eV, where ε is 0.18 + 3.6i along a, −0.09 + 3.8i along b and −0.19 + 3.6i along c.", "The remaining notes are on the crystal's structure and ground state.", "Another structure of this formula, one built by analogy with a form of CoPt₃, in space group R-3m, lies 7 meV per atom below the crystal."]}, "run_times": {"this_property": ["r²SCAN single point with independent-particle optics (4 atoms, 3,456 k-points, 39 empty bands, spin-polarised): 5.6 min on 16 vCPUs (AMD EPYC)."]}}